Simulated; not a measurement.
{"material": "3 layers of WS₂, stacked as AbA BcB AbA, in a vertical field", "series": ["3 layers of WS₂, stacked as AbA BcB AbA: the vertical field changes"], "method": "Plane-wave PAW DFT in VASP, for free-standing layers, in r²SCAN+rVV10, rev-vdW-DF2 and LDA at 380 eV and 12×12 k-points. Each method's structures were relaxed with no field or carriers, and their atoms are held, so only the electrons respond. A uniform field is applied across the layers, with a dipole correction. The stated field is the one in the vacuum, which is D/ε₀, and is positive upward. HSE06 gives single points on the r²SCAN+rVV10 structures, at 350 eV and 9×9 k-points. Levels are generalised Kohn–Sham ones, on the mesh and the lines of symmetry, or for HSE06 on its mesh and at the main method's edges and valleys. There is no spin or spin–orbit coupling. Each layer's type of structure is assumed, and it may never have been made in that form. The FFT grids are set by hand, so that compared runs share them, and VASP warns wherever one is under its accurate size.", "definitions": "A stacking's letters are its planes' sites from the bottom, with capitals for the anions and a space between layers. The potential's step is the electrostatic potential in the vacuum above less that below, and so is positive where the dipole points up. Here the applied field's own drop is taken out, so the step has the layers' own dipole and the induced one. The screened thickness is the step's slope against the field, which for a uniform slab is its thickness times 1 − 1/ε. A gap is null where it wasn't calculated, or where the vacuum's own levels come near the conduction edge. Each list runs over the stated points.", "known_errors": ["The response to a field wasn't checked against measurements. With no field, r²SCAN+rVV10's steps are 10% off measured ones in bilayers and 20% in thicker stacks, for BN and dichalcogenides. It puts MoS₂'s above those of WS₂, MoSe₂ and WSe₂, where the one study of all four puts it lowest.", "With the atoms held, the lattice's own response is missing.", "Band edges and gaps weren't checked against measurements. These methods' gaps, HSE06's included, are usually under a free layer's quasiparticle gap."], "fields_V_per_nm": [-2, -1, -0.4, 0, 0.4, 1, 2], "stack": {"potential's_step_mV": {"r²SCAN+rVV10": [-3059.1, -1529.4, -611.8, 0.0, 611.8, 1529.4, 3059.1], "rev-vdW-DF2": [-3118.5, -1559.0, -623.7, 0.0, 623.7, 1559.0, 3118.5], "LDA": [-3104.9, -1552.4, -621.0, 0.0, 621.0, 1552.4, 3104.9], "HSE06": [-3024.5, null, null, 0.0, null, null, 3024.5]}, "screened_thickness_A": {"r²SCAN+rVV10": 15.3, "rev-vdW-DF2": 15.59, "LDA": 15.52, "HSE06": 15.12}, "gap_eV": {"r²SCAN+rVV10": [1.102, 1.25, 1.329, 1.377, 1.329, 1.25, 1.102], "rev-vdW-DF2": [1.097, 1.182, 1.209, 1.215, 1.209, 1.182, 1.097], "LDA": [1.022, 1.083, 1.102, 1.106, 1.102, 1.083, 1.022], "HSE06": [1.477, null, null, 1.771, null, null, 1.476]}}, "r²SCAN+rVV10_structure_of_the_stack": {"cell_A": [[2.7482, -1.5867, 0.0], [2.7482, 1.5867, 0.0], [0.0, 0.0, 30.0]], "fractional_positions": {"S": "0.0000 0.0000 0.2392; 0.0000 0.0000 0.3435; 0.3333 0.3333 0.4478; 0.3333 0.3333 0.5522; 0.0000 0.0000 0.6565; 0.0000 0.0000 0.7608", "W": "0.3333 0.3333 0.2913; 0.6667 0.6667 0.5000; 0.3333 0.3333 0.7087"}}, "run_times": ["r²SCAN+rVV10 relaxation in VASP, 2 runs (3 atoms): 62 to 94 s each on 8 vCPUs (AMD EPYC).", "r²SCAN+rVV10 relaxation in VASP (9 atoms): 252 s on 16 vCPUs (AMD EPYC).", "r²SCAN+rVV10 single point and bands in a field in VASP, 6 runs (9 atoms): 225 to 1,600 s each on 16 vCPUs (AMD EPYC).", "r²SCAN+rVV10 single point and bands in VASP (9 atoms): 211 s on 16 vCPUs (AMD EPYC).", "rev-vdW-DF2 relaxation in VASP, 2 runs (3 to 9 atoms): 80 to 151 s each on 8 vCPUs (AMD EPYC).", "rev-vdW-DF2 single point and bands in a field in VASP, 6 runs (9 atoms): 92 to 327 s each on 16 vCPUs (AMD EPYC).", "rev-vdW-DF2 single point and bands in VASP (9 atoms): 153 s on 16 vCPUs (AMD EPYC).", "LDA relaxation in VASP, 2 runs (3 to 9 atoms): 35 to 158 s each on 8 vCPUs (AMD EPYC, Intel Xeon).", "LDA single point and bands in a field in VASP, 6 runs (9 atoms): 86 to 521 s each on 16 vCPUs (AMD EPYC).", "LDA single point and bands in VASP (9 atoms): 1,026 s on 16 vCPUs (AMD EPYC).", "HSE06-D3(BJ) single point in VASP, 3 runs (9 atoms): 2,691 to 4,012 s each on 32 vCPUs (AMD EPYC, Intel Xeon)."]}